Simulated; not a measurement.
{"material": "In₀.₈₇₅Ga₀.₁₂₅P/CdS on In₀.₈₇₅Ga₀.₁₂₅P(110)", "family": "junctions between semiconductors of different families", "design": {"substrate": "In0.875Ga0.125P", "face": "110", "first": "In0.875Ga0.125P", "second": "CdS"}, "junction": "In₀.₈₇₅Ga₀.₁₂₅P/CdS on In₀.₈₇₅Ga₀.₁₂₅P(110)", "substrate": "In0.875Ga0.125P", "face": "110", "method": "VASP. Each layer is strained to the substrate's lattice and relaxed in r²SCAN+rVV10. Its band edges are HSE06's, plus the shift that spin–orbit coupling gives the valence edge in r²SCAN. A superlattice of the two, relaxed in r²SCAN, lines them up. An alloy's conduction edge is the centre of its lowest unfolded valley. Its valence edge comes from the centre of its cell's three top levels, split again by the standard three-band formula, with its parents' calculated splitting under this strain and the cell's own strength of spin–orbit coupling.", "check_against_measurements": {"summary": "Against 14 measured junctions between families, the barrier for holes missed by 0.38 eV on average and by up to 0.75. Ten have germanium or its tin alloy as one side, six of them from one laboratory, and all ten steps came out too large in size. Only two join a III–V to a II–VI, and both came out about 0.2 eV too small. The other two, with silicon and copper chloride, came out 0.6 eV too small, and silicon-rich layers were left out of these rules after that was seen. Ten were measured on (001), where the offset depends on the interface's make-up, and all were calculated on (110). Barriers for electrons missed by 0.34 on average, their changes were no better than predicting none, and the gaps weren't scored.", "properties": {"barrier for holes": {"bar": "missed, with values 0.38 eV off on average against a bar of 0.34, though its error in a change is 0.17 where predicting no change has 0.49", "least_change_taken_as_resolved": "0.65 eV"}}, "failed": {"barrier for electrons": "an error in a change of 0.34 eV, against a bar of 0.17 and 0.33 for predicting no change"}}, "limits": "The atoms are at rest and the interfaces abrupt. Each layer is taken as coherent and uniform, whether or not it could be grown so. This method's gaps are mostly too small, by up to about 0.3 eV in cubic III–V compounds, 0.5 in cubic II–VI ones and 0.9 in ZnO, so it can close a narrow gap that is really open. Real interfaces between families mix and dope each other, which is left out. Against the centre of the top levels in cells of 256 atoms, in r²SCAN without spin–orbit coupling, an alloy's valence edge was mostly within 0.04 eV, but up to 0.12 too low in alloys of very unlike anions, whose highest, partly localised level lay up to 0.18 above it. The small cell also mixes the valleys, so the conduction edge can lie 0.3 eV above the cell's lowest level, and is then uncertain by about 0.1.", "definition": "A barrier is the step in energy that a carrier meets in passing from the first layer into the second, as the mean of the superlattice's two interfaces. For electrons it is the second layer's conduction edge less the first's, and for holes the first layer's valence edge less the second's.", "barriers_eV": {"HSE06": {"electrons": -0.242, "holes": 0.887}, "HSE06 with spin–orbit coupling": {"electrons": -0.242, "holes": 0.904}}, "alignment_as_calculated": "of type II, with electrons in the second layer and holes in the first, whose edges lie 1.20 eV apart, though its smaller barrier is near enough to zero for the method's error to change the type", "first_layer": {"material": "In0.875Ga0.125P", "cell": "one special quasirandom structure of 32 atoms", "unstrained_a_by_Vegards_law_A": 5.829, "mean_strain_in_plane_percent": 0.0, "strain_along_growth_axis_percent": 0.01, "mean_tensile_stress_in_plane_GPa": 0.0, "mean_bond_lengths_A": {"Ga–P": 2.399, "In–P": 2.543}, "band_gap_eV": {"HSE06": 1.472, "HSE06 with spin–orbit coupling": 1.444}, "HSE06_valleys_above_conduction_edge_eV": {"Γ": [0.0], "L": [0.74, 0.73, 0.72, 0.74], "X": [0.89, 0.88, 0.85], "Δ": [0.92, 0.93, 0.9]}, "splitting_of_top_two_valence_bands_from_its_parents_under_this_strain_eV": 0.0, "small_cells_own_highest_level_above_the_valence_edge_eV": 0.005, "structure_before_relaxing": {"cell_A": [[8.243, 0.0, 0.0], [0.0, 11.658, 0.0], [0.0, 0.0, 8.243]], "symbols": ["In", "P", "In", "P", "In", "P", "In", "P", "In", "P", "In", "P", "In", "P", "In", "P", "In", "P", "In", "P", "Ga", "P", "In", "P", "In", "P", "In", "P", "In", "P", "Ga", "P"], "positions_A": [[0.0, 0.0, 1.03], [0.0, 1.457, 3.091], [2.061, 2.914, 3.091], [2.061, 4.372, 1.03], [0.0, 0.0, 5.152], [0.0, 1.457, 7.213], [2.061, 2.914, 7.213], [2.061, 4.372, 5.152], [0.0, 5.829, 1.03], [0.0, 7.286, 3.091], [2.061, 8.744, 3.091], [2.061, 10.201, 1.03], [0.0, 5.829, 5.152], [0.0, 7.286, 7.213], [2.061, 8.744, 7.213], [2.061, 10.201, 5.152], [4.122, 0.0, 1.03], [4.122, 1.457, 3.091], [6.183, 2.914, 3.091], [6.183, 4.372, 1.03], [4.122, 0.0, 5.152], [4.122, 1.457, 7.213], [6.183, 2.914, 7.213], [6.183, 4.372, 5.152], [4.122, 5.829, 1.03], [4.122, 7.286, 3.091], [6.183, 8.744, 3.091], [6.183, 10.201, 1.03], [4.122, 5.829, 5.152], [4.122, 7.286, 7.213], [6.183, 8.744, 7.213], [6.183, 10.201, 5.152]]}, "structure_after_relaxing": {"cell_A": [[8.243, 0.0, 0.0], [0.0, 11.658, 0.0], [0.0, 0.0, 8.244]], "symbols": ["In", "P", "In", "P", "In", "P", "In", "P", "In", "P", "In", "P", "In", "P", "In", "P", "In", "P", "In", "P", "Ga", "P", "In", "P", "In", "P", "In", "P", "In", "P", "Ga", "P"], "positions_A": [[-0.022, -0.03, 1.012], [-0.007, 1.426, 3.091], [2.084, 2.884, 3.111], [2.071, 4.372, 1.021], [-0.019, -0.03, 5.171], [0.002, 1.456, 7.213], [2.083, 2.892, 7.195], [2.061, 4.402, 5.163], [-0.02, 5.859, 1.007], [0.0, 7.318, 3.098], [2.079, 8.773, 3.114], [2.06, 10.201, 1.032], [-0.018, 5.866, 5.171], [-0.104, 7.408, 7.199], [2.077, 8.771, 7.194], [2.161, 10.287, 5.155], [4.141, -0.027, 1.014], [4.136, 1.336, 3.196], [6.164, 2.878, 3.11], [6.172, 4.341, 1.03], [4.138, -0.032, 5.174], [4.122, 1.366, 7.113], [6.162, 2.884, 7.195], [6.183, 4.372, 5.152], [4.14, 5.852, 1.008], [4.122, 7.287, 3.09], [6.165, 8.774, 3.11], [6.18, 10.114, 0.93], [4.141, 5.859, 5.174], [4.222, 7.378, 7.213], [6.161, 8.776, 7.196], [6.084, 10.201, 5.251]]}}, "second_layer": {"material": "CdS", "cell": "four atoms", "unstrained_a_by_Vegards_law_A": 5.863, "mean_strain_in_plane_percent": -0.58, "strain_along_growth_axis_percent": 0.64, "mean_tensile_stress_in_plane_GPa": -0.5, "mean_bond_lengths_A": {"Cd–S": 2.534}, "band_gap_eV": {"HSE06": 2.116, "HSE06 with spin–orbit coupling": 2.105}, "HSE06_valleys_above_conduction_edge_eV": {"Γ": [-0.0], "L": [1.99, 1.99, 1.91, 1.91], "X": [2.33, 2.33, 2.3], "Δ": [2.44, 2.44, 2.41]}, "r2SCAN_splitting_of_top_two_valence_bands_eV": 0.019, "structure_before_relaxing": {"cell_A": [[4.122, 0.0, 0.0], [0.0, 5.829, 0.0], [0.0, 0.0, 4.16]], "symbols": ["Cd", "S", "Cd", "S"], "positions_A": [[0.0, 0.0, 1.04], [0.0, 1.457, 3.12], [2.061, 2.914, 3.12], [2.061, 4.372, 1.04]]}, "structure_after_relaxing": {"cell_A": [[4.122, 0.0, 0.0], [0.0, 5.829, 0.0], [0.0, 0.0, 4.172]], "symbols": ["Cd", "S", "Cd", "S"], "positions_A": [[0.0, 0.008, 1.043], [-0.0, 1.449, 3.129], [2.061, 2.923, 3.129], [2.061, 4.364, 1.043]]}}, "superlattice_before_relaxing": {"cell_A": [[8.243, 0.0, 0.0], [0.0, 11.658, 0.0], [0.0, 0.0, 33.177]], "symbols": ["In", "P", "In", "P", "In", "P", "In", "P", "In", "P", "In", "P", "In", "P", "In", "P", "In", "P", "In", "P", "Ga", "P", "In", "P", "In", "P", "In", "P", "In", "P", "Ga", "P", "In", "P", "In", "P", "In", "P", "In", "P", "In", "P", "In", "P", "In", "P", "In", "P", "In", "P", "In", "P", "Ga", "P", "In", "P", "In", "P", "In", "P", "In", "P", "Ga", "P", "Cd", "S", "Cd", "S", "Cd", "S", "Cd", "S", "Cd", "S", "Cd", "S", "Cd", "S", "Cd", "S", "Cd", "S", "Cd", "S", "Cd", "S", "Cd", "S", "Cd", "S", "Cd", "S", "Cd", "S", "Cd", "S", "Cd", "S", "Cd", "S", "Cd", "S", "Cd", "S", "Cd", "S", "Cd", "S", "Cd", "S", "Cd", "S", "Cd", "S", "Cd", "S", "Cd", "S", "Cd", "S", "Cd", "S", "Cd", "S", "Cd", "S", "Cd", "S"], "positions_A": [[8.221, 11.628, 1.012], [8.237, 1.426, 3.091], [2.084, 2.884, 3.111], [2.071, 4.372, 1.021], [8.225, 11.628, 5.171], [0.002, 1.456, 7.213], [2.083, 2.892, 7.195], [2.061, 4.402, 5.163], [8.224, 5.859, 1.007], [0.0, 7.318, 3.098], [2.079, 8.773, 3.114], [2.06, 10.201, 1.032], [8.225, 5.866, 5.171], [8.139, 7.408, 7.199], [2.077, 8.771, 7.194], [2.161, 10.287, 5.155], [4.141, 11.631, 1.014], [4.136, 1.336, 3.196], [6.164, 2.878, 3.11], [6.172, 4.341, 1.03], [4.138, 11.626, 5.174], [4.122, 1.366, 7.113], [6.162, 2.884, 7.195], [6.183, 4.372, 5.152], [4.14, 5.852, 1.008], [4.122, 7.287, 3.09], [6.165, 8.774, 3.11], [6.18, 10.114, 0.93], [4.141, 5.859, 5.174], [4.222, 7.378, 7.213], [6.161, 8.776, 7.196], [6.084, 10.201, 5.251], [8.221, 11.628, 9.256], [8.237, 1.426, 11.335], [2.084, 2.884, 11.355], [2.071, 4.372, 9.265], [8.225, 11.628, 13.415], [0.002, 1.456, 15.457], [2.083, 2.892, 15.44], [2.061, 4.402, 13.407], [8.224, 5.859, 9.251], [0.0, 7.318, 11.342], [2.079, 8.773, 11.358], [2.06, 10.201, 9.276], [8.225, 5.866, 13.415], [8.139, 7.408, 15.443], [2.077, 8.771, 15.438], [2.161, 10.287, 13.399], [4.141, 11.631, 9.259], [4.136, 1.336, 11.44], [6.164, 2.878, 11.354], [6.172, 4.341, 9.274], [4.138, 11.626, 13.418], [4.122, 1.366, 15.357], [6.162, 2.884, 15.439], [6.183, 4.372, 13.396], [4.14, 5.852, 9.252], [4.122, 7.287, 11.334], [6.165, 8.774, 11.354], [6.18, 10.114, 9.174], [4.141, 5.859, 13.418], [4.222, 7.378, 15.458], [6.161, 8.776, 15.44], [6.084, 10.201, 13.495], [0.0, 0.008, 17.531], [0.0, 1.449, 19.617], [2.061, 2.923, 19.617], [2.061, 4.364, 17.531], [0.0, 0.008, 21.703], [0.0, 1.449, 23.789], [2.061, 2.923, 23.789], [2.061, 4.364, 21.703], [0.0, 0.008, 25.876], [0.0, 1.449, 27.962], [2.061, 2.923, 27.962], [2.061, 4.364, 25.876], [0.0, 0.008, 30.048], [0.0, 1.449, 32.134], [2.061, 2.923, 32.134], [2.061, 4.364, 30.048], [0.0, 5.837, 17.531], [0.0, 7.278, 19.617], [2.061, 8.752, 19.617], [2.061, 10.193, 17.531], [0.0, 5.837, 21.703], [0.0, 7.278, 23.789], [2.061, 8.752, 23.789], [2.061, 10.193, 21.703], [0.0, 5.837, 25.876], [0.0, 7.278, 27.962], [2.061, 8.752, 27.962], [2.061, 10.193, 25.876], [0.0, 5.837, 30.048], [0.0, 7.278, 32.134], [2.061, 8.752, 32.134], [2.061, 10.193, 30.048], [4.122, 0.008, 17.531], [4.122, 1.449, 19.617], [6.183, 2.923, 19.617], [6.183, 4.364, 17.531], [4.122, 0.008, 21.703], [4.122, 1.449, 23.789], [6.183, 2.923, 23.789], [6.183, 4.364, 21.703], [4.122, 0.008, 25.876], [4.122, 1.449, 27.962], [6.183, 2.923, 27.962], [6.183, 4.364, 25.876], [4.122, 0.008, 30.048], [4.122, 1.449, 32.134], [6.183, 2.923, 32.134], [6.183, 4.364, 30.048], [4.122, 5.837, 17.531], [4.122, 7.278, 19.617], [6.183, 8.752, 19.617], [6.183, 10.193, 17.531], [4.122, 5.837, 21.703], [4.122, 7.278, 23.789], [6.183, 8.752, 23.789], [6.183, 10.193, 21.703], [4.122, 5.837, 25.876], [4.122, 7.278, 27.962], [6.183, 8.752, 27.962], [6.183, 10.193, 25.876], [4.122, 5.837, 30.048], [4.122, 7.278, 32.134], [6.183, 8.752, 32.134], [6.183, 10.193, 30.048]]}, "superlattice_after_relaxing": {"cell_A": [[8.243, 0.0, 0.0], [0.0, 11.658, 0.0], [0.0, 0.0, 33.177]], "symbols": ["In", "P", "In", "P", "In", "P", "In", "P", "In", "P", "In", "P", "In", "P", "In", "P", "In", "P", "In", "P", "Ga", "P", "In", "P", "In", "P", "In", "P", "In", "P", "Ga", "P", "In", "P", "In", "P", "In", "P", "In", "P", "In", "P", "In", "P", "In", "P", "In", "P", "In", "P", "In", "P", "Ga", "P", "In", "P", "In", "P", "In", "P", "In", "P", "Ga", "P", "Cd", "S", "Cd", "S", "Cd", "S", "Cd", "S", "Cd", "S", "Cd", "S", "Cd", "S", "Cd", "S", "Cd", "S", "Cd", "S", "Cd", "S", "Cd", "S", "Cd", "S", "Cd", "S", "Cd", "S", "Cd", "S", "Cd", "S", "Cd", "S", "Cd", "S", "Cd", "S", "Cd", "S", "Cd", "S", "Cd", "S", "Cd", "S", "Cd", "S", "Cd", "S", "Cd", "S", "Cd", "S", "Cd", "S", "Cd", "S", "Cd", "S", "Cd", "S"], "positions_A": [[8.25, 11.694, 1.073], [8.245, 1.543, 3.107], [2.087, 2.995, 3.171], [2.07, 4.389, 1.047], [8.227, 11.729, 5.182], [0.002, 1.563, 7.224], [2.081, 3.003, 7.225], [2.063, 4.527, 5.204], [8.25, 5.841, 1.125], [0.005, 7.437, 3.103], [2.084, 8.898, 3.102], [2.066, 10.261, 0.979], [8.224, 5.984, 5.183], [8.137, 7.518, 7.216], [2.076, 8.876, 7.215], [2.163, 10.386, 5.17], [4.123, 11.69, 1.135], [4.132, 1.456, 3.254], [6.166, 2.989, 3.124], [6.182, 4.4, 1.022], [4.138, 11.729, 5.213], [4.121, 1.479, 7.138], [6.163, 2.995, 7.213], [6.185, 4.484, 5.169], [4.124, 5.841, 1.081], [4.125, 7.401, 3.072], [6.167, 8.895, 3.158], [6.187, 10.261, 1.029], [4.145, 5.98, 5.173], [4.223, 7.487, 7.225], [6.16, 8.885, 7.234], [6.084, 10.306, 5.3], [8.221, 11.739, 9.272], [8.234, 1.536, 11.353], [2.08, 2.996, 11.379], [2.069, 4.482, 9.292], [8.221, 11.747, 13.44], [-0.0, 1.512, 15.52], [2.074, 2.919, 15.397], [2.057, 4.513, 13.437], [8.222, 5.966, 9.262], [-0.001, 7.422, 11.35], [2.077, 8.88, 11.382], [2.058, 10.308, 9.298], [8.224, 5.981, 13.428], [8.134, 7.507, 15.451], [2.077, 8.821, 15.41], [2.158, 10.404, 13.426], [4.139, 11.74, 9.275], [4.133, 1.45, 11.442], [6.163, 2.992, 11.378], [6.171, 4.45, 9.295], [4.133, 11.745, 13.415], [4.118, 1.432, 15.359], [6.166, 2.909, 15.403], [6.182, 4.483, 13.43], [4.138, 5.96, 9.263], [4.119, 7.391, 11.348], [6.164, 8.877, 11.374], [6.179, 10.225, 9.204], [4.137, 5.973, 13.439], [4.221, 7.459, 15.488], [6.152, 8.823, 15.38], [6.079, 10.318, 13.504], [-0.026, -0.05, 17.483], [-0.004, 1.339, 19.617], [2.058, 2.82, 19.557], [2.063, 4.35, 17.498], [-0.003, -0.097, 21.701], [-0.001, 1.339, 23.784], [2.063, 2.811, 23.758], [2.06, 4.24, 21.663], [-0.001, -0.105, 25.866], [0.002, 1.332, 27.952], [2.065, 2.805, 27.932], [2.062, 4.25, 25.848], [0.001, -0.121, 30.031], [0.002, 1.379, 32.098], [2.062, 2.909, 32.187], [2.064, 4.243, 30.018], [-0.03, 5.883, 17.396], [-0.005, 7.155, 19.61], [2.055, 8.619, 19.633], [2.06, 10.128, 17.579], [-0.0, 5.718, 21.694], [-0.001, 7.169, 23.773], [2.061, 8.644, 23.77], [2.061, 10.093, 21.692], [0.001, 5.73, 25.864], [0.001, 7.165, 27.956], [2.063, 8.639, 27.933], [2.063, 10.084, 25.854], [0.002, 5.715, 30.039], [0.002, 7.181, 32.134], [2.061, 8.719, 32.171], [2.066, 10.075, 30.016], [4.136, -0.032, 17.407], [4.121, 1.334, 19.563], [6.181, 2.811, 19.598], [6.175, 4.301, 17.524], [4.123, -0.09, 21.665], [4.123, 1.331, 23.767], [6.18, 2.81, 23.77], [6.181, 4.246, 21.683], [4.125, -0.1, 25.864], [4.124, 1.325, 27.965], [6.183, 2.803, 27.93], [6.183, 4.252, 25.853], [4.127, -0.111, 30.065], [4.127, 1.379, 32.15], [6.188, 2.91, 32.174], [6.185, 4.246, 30.01], [4.144, 5.873, 17.447], [4.122, 7.167, 19.638], [6.183, 8.63, 19.546], [6.172, 10.043, 17.399], [4.12, 5.716, 21.709], [4.124, 7.171, 23.78], [6.183, 8.653, 23.735], [6.181, 10.083, 21.633], [4.123, 5.728, 25.864], [4.124, 7.166, 27.951], [6.184, 8.644, 27.932], [6.183, 10.076, 25.839], [4.124, 5.714, 30.028], [4.126, 7.193, 32.109], [6.189, 8.726, 32.204], [6.184, 10.066, 30.032]]}, "run_times": ["r²SCAN+rVV10 relaxation of a strained layer in VASP, 2 runs (4 to 32 atoms): 128 to 1,391 s each on 16 vCPUs (AMD EPYC, Intel Xeon).", "r²SCAN and HSE06 levels of a strained layer in VASP, 2 runs (4 to 32 atoms): 138 to 1,957 s each on 16 vCPUs (AMD EPYC, Intel Xeon).", "r²SCAN levels of a strained layer, without and with spin–orbit coupling, in VASP, 2 runs (4 to 32 atoms): 67 to 622 s each on 16 vCPUs (Intel Xeon).", "r²SCAN relaxation of the superlattice in VASP (128 atoms): 3,215 s on 60 vCPUs (AMD EPYC)."]}